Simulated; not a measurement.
{"formula": "MnCo2", "space_group": "I4/mmm", "property": "Bader charges", "method": {"name": "r²SCAN, with Bader's analysis of the density", "program": "our DFT code", "known_error": "In our tests on over 100 crystals, our DFT code's and VASP's mean charges of an element differed by 0.01 e in the median, and by about 0.3 e at most, in perchlorates, where our DFT code's match a calculation with all the electrons."}, "notes": ["A Bader charge is not an oxidation state: in a salt it's usually smaller, and in an alloy it also counts how the atoms share the space.", "Our own script averages the atoms' charges, and gives any maximum of the density on a bond between two like atoms of a non-metal or metalloid to those atoms.", "Electrons between the atoms, as in an electride, count as an atom's unless the density has a maximum there.", "The remaining notes are on the crystal's structure and ground state.", "r²SCAN puts the magnetic metals Cr, Fe and Co too low in energy beside many of their compounds, so one that has been made can seem unstable, most of all where that element is among its competing phases.", "r²SCAN can give a metal moments that are too large, or that the real one lacks, and can choose the wrong order.", "r²SCAN's large moments on Mn made several metals' volumes over 5% too large in our tests."], "caution": "The crystal's structure or ground state is in some doubt; see the notes after the results.", "structure": {"cell": {"a": 2.853, "c": 8.674}, "sites": [["Mn", "2a", 0, 0, 0], ["Co", "4e", 0, 0, 0.3243]], "relaxed_in": "r²SCAN", "starting_structure": "a calculated one from the Alexandria database"}, "values": {"mean_charges_e": {"Mn": 0.45, "Co": -0.22}, "mean_basin_volumes_Å3": {"Mn": 11.1, "Co": 12.1}}, "ground_state": {"method": "r²SCAN", "program": "our DFT code", "energy_above_hull_meV_per_atom": 13, "magnetic_order": "ferromagnetic"}, "notes_on_the_results": {"notes": ["The remaining notes are on the crystal's structure and ground state.", "The crystal lies 13 meV per atom above another structure of this formula, one from our own calculations in space group Cmmm."]}, "run_times": {"this_property": ["Our DFT code, r²SCAN single point with Bader charges (3 atoms, 6,561 k-points, spin-polarised): 63 s on 4 vCPUs (AMD EPYC)."]}}